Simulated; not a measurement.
{"formula": "CoSn2Br6", "space_group": "C2/c", "property": "Bader charges", "method": {"name": "r²SCAN+U+rVV10 (U = 2.3 eV on Co), with Bader's analysis of the density", "program": "our DFT code", "known_error": "In our tests on over 100 crystals, our DFT code's and VASP's mean charges of an element differed by 0.01 e in the median, and by about 0.3 e at most, in perchlorates, where our DFT code's match a calculation with all the electrons."}, "notes": ["Sites are numbered by element in the order of the structure's list, and are given only where an element's atoms differ by 0.05 e or more.", "A Bader charge is not an oxidation state: in a salt it's usually smaller, and in an alloy it also counts how the atoms share the space.", "Our own script averages the atoms' charges, and gives any maximum of the density on a bond between two like atoms of a non-metal or metalloid to those atoms.", "The values leave out spin–orbit coupling.", "The remaining notes are on the crystal's structure and ground state.", "In our tests on five chlorides and bromides, the gap in r²SCAN with a U was up to 1.5 eV too narrow.", "r²SCAN+U+rVV10 can choose the wrong magnetic order, or give one to a crystal that really has none."], "caution": "The crystal's structure or ground state is in some doubt; see the notes after the results.", "structure": {"cell": {"a": 12.863, "b": 17.904, "c": 6.062, "beta": 122.32}, "sites": [["Co", "4e", 0, 0.1773, 0.25], ["Sn", "8f", 0.1366, 0.4009, 0.1222], ["Br", "8f", 0.1106, 0.0946, 0.6247], ["Br", "8f", 0.1283, 0.246, 0.1381], ["Br", "8f", 0.1584, 0.4187, 0.5901]], "relaxed_in": "r²SCAN+U+rVV10 (U = 2.3 eV on Co)", "starting_structure": "a calculated one from the Alexandria database"}, "values": {"mean_charges_e": {"Co": 1.11, "Sn": 1.16, "Br": -0.57}, "charges_of_unlike_sites_e": {"Br1": -0.54, "Br2": -0.57, "Br3": -0.61}, "mean_basin_volumes_Å3": {"Co": 14.4, "Sn": 24.8, "Br": 38.3}}, "ground_state": {"method": "r²SCAN+U+rVV10", "program": "our DFT code", "energy_above_hull_meV_per_atom": 68, "magnetic_order": "antiferromagnetic"}, "notes_on_the_results": {"notes": ["The remaining notes are on the crystal's structure and ground state.", "The crystal's relaxation moved far from the starting structure."]}, "run_times": {"this_property": ["Our DFT code, r²SCAN+U+rVV10 single point with Bader charges (18 atoms, 72 k-points, spin-polarised): 1.9 min on 16 vCPUs (Intel Xeon)."]}}